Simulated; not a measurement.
{"formula": "Cu2PdSe4", "space_group": "Imma", "property": "plasma frequency and Fermi velocity", "method": {"name": "r²SCAN", "program": "The DFT code and BoltzTraP2 26.3.1", "known_error": "In our tests on 28 metals, its plasma frequencies missed the measured ones by 13% in the median and were mostly too high, most of all in the magnets Fe and FeSn, at 1.7 and 2.6 times the measured."}, "notes": ["BoltzTraP2 interpolated the bands from 298 irreducible k-points. The sums over the Fermi surface are at 300 K, without spin–orbit coupling. The plasma frequency is Drude's, unscreened. All electrons are taken to have one mean free path λ, which isn't calculated. Correlations that make electrons heavier are left out."], "values": {"plasma_frequency_eV": 2.97, "rms_fermi_velocity_1e5_m_per_s": 3.38, "resistivity_times_mean_free_path_1e-16_ohm_m2": 19.9, "lowest_plasma_frequency_eV": 2.54, "highest_plasma_frequency_eV": 3.32, "resistivity_times_mean_free_path_along_best_axis_1e-16_ohm_m2": 16.6, "resistivity_times_mean_free_path_along_worst_axis_1e-16_ohm_m2": 26.0}, "structure": {"cell": {"a": 7.108, "b": 7.322, "c": 10.652}, "sites": [["Cu", "4c", 0.25, 0.25, 0.25], ["Cu", "4e", 0, 0.25, 0.6408], ["Pd", "4a", 0, 0, 0], ["Se", "8h", 0, 0.0189, 0.2362], ["Se", "8i", 0.2429, 0.25, 0.006]], "relaxed_in": "r²SCAN", "starting_structure": "a calculated one from the Alexandria database"}, "ground_state": {"method": "r²SCAN", "program": "dft", "energy_above_hull_meV_per_atom": 49, "magnetic_order": "none"}, "notes_on_the_results": {"notes": ["The plasma frequency is 3.32 eV along b, 3.00 along c and 2.54 along a, with a root mean square of 2.97. On their own k-mesh, these sums have 0.59 states per eV and atom at the Fermi level.", "The resistivity times λ is 16.6 × 10⁻¹⁶ Ω m² along b, 19.0 along c and 26.0 along a, with a harmonic mean of 19.9."]}, "run_times": {"this_property": ["r²SCAN single point with band energies, 5 runs (14 atoms, 180 k-points): from 10 s (bands at 58 k-points) to 1.8 min (bands at 320 k-points) on 16 vCPUs, summing to 4.3 min.", "BoltzTraP2, band interpolation and Boltzmann transport, 3 runs (14 atoms, 9 bands): from 4 s (58 irreducible k-points) to 4 s (298 irreducible k-points) on 4 vCPUs (AMD EPYC), summing to 12 s.", "Together these used 70 vCPU-minutes."]}}